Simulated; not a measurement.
{"formula": "LaAl2", "space_group": "Fd-3m", "property": "the thermal expansion, the Grüneisen parameter, and the volume and bulk modulus when warm", "method": {"name": "quasi-harmonic phonons, starting from the crystal as relaxed in r²SCAN", "program": "The DFT code; the learned potential PET-MAD; the learned potential PET-OMat", "settings": {"functional": "PBEsol", "axes": false}, "run_in": "PBEsol", "by_quantity": ["bulk modulus: PBEsol, Reuss's bound at 300 K, on the crystal relaxed again in that", "Grüneisen parameter, linear thermal expansion: PBEsol, quasi-harmonic to first order, at 300 K, on the crystal relaxed again in that", "heat capacity: PBEsol, quasi-harmonic to first order, at constant pressure, with the electrons' part, if any, at 300 K, on the crystal relaxed again in that", "mean linear thermal expansion: PBEsol, quasi-harmonic to first order, on the crystal relaxed again in that"], "in_general": "Phonons at a few wavevectors are calculated with the crystal pulled and pushed, after relaxing it in the chosen functional. Grüneisen's relation gives the expansion, at the volume of 0 K. Further anharmonicity and magnetic disorder are left out. For 50 simple crystals at 300 K, PBEsol and r²SCAN were typically 5–10% off measurement, and one time in ten a quarter off (Adachi, 2009; Corruccini and Gniewek, 1961; others). The DFT code gives the forces and stresses. Our own scripts take the compliance and the phonons by finite differences, and sum over the modes. Learned potentials, on structures that they relaxed, usually guide the choice of wavevectors and swelling.", "caveats": ["Learned potentials only chose its wavevectors and screened its stability.", "Here the full approximation takes each frequency as a straight line in the strain. In our test on seven cubic crystals, a fifth to a third of its rise over the first-order value came from that simplification.", "This first-order formula was chosen here over the full quasi-harmonic one because it matched measured expansions better, and this crystal may have been among those compared."]}, "notes": ["In DFT the crystal is stable at the wavevectors that were calculated, near the volume that zero-point motion gives it, and hasn't been tested elsewhere. The electrons are smeared by 0.25 eV, which can hide an instability that comes from states near the Fermi level. The crystal is stable throughout the zone in the learned potentials PET-MAD and PET-OMat, on structures that the potentials relaxed and DFT didn't. Left out are defects, melting and other changes of phase, and any anharmonicity beyond the modes' shift with strain."], "structure": {"origin_choice": 2, "cell": {"a": 8.134}, "sites": [["La", "8a", 0.125, 0.125, 0.125], ["Al", "16d", 0.5, 0.5, 0.5]], "relaxed_in": "r²SCAN", "starting_structure": "a calculated one from the Materials Project"}, "values": {"mean_linear_thermal_expansion_at_300_K_by_PBEsol_in_10⁻⁶/K": 11.8, "mean_linear_thermal_expansion_from_300_to_1000_K_by_PBEsol_in_10⁻⁶/K": 12.6, "mean_Grüneisen_parameter_at_300_K_by_PBEsol": 1.38, "thermal_pressure_coefficient_at_300_K_by_PBEsol_in_MPa/K": 2.47, "Reuss_bulk_modulus_at_300_K_by_PBEsol_in_GPa": "68.3 (and 71.0 at 0 K without vibrations)", "heat_capacity_at_constant_pressure_at_300_K_by_PBEsol_in_J/(K·mol_of_atoms)": 24.1, "volume_at_300_K_with_vibrations_by_PBEsol_in_Å³_per_atom": "22.09 (and 21.82 without them)", "mean_linear_thermal_expansion_at_300_K_in_the_full_quasi-harmonic_approximation_by_PBEsol_in_10⁻⁶/K": 12.4, "share_of_the_positive_part_of_the_expansion_at_300_K_that_modes_with_a_negative_Grüneisen_parameter_cancel_by_PBEsol_in_%": 0}, "notes_on_the_results": {"notes": ["Thermal expansion, quasi-harmonic to first order, in the DFT code with PBEsol, after relaxing the crystal again in that method, to 21.82 Å³ per atom. The phonons are frozen waves at 2 special wavevectors, in supercells of up to 12 atoms, with the crystal pulled and pushed by up to 0.8%. The wavevectors were chosen by the learned potentials PET-MAD and PET-OMat, which give 25.1 and 13.1 × 10⁻⁶/K for the mean coefficient, on structures that the potentials relaxed and DFT didn't. In our tests such a set typically missed a denser one's mean coefficient by 1%, and one time in ten by 4%.", "At 300 K the mean linear coefficient is 11.8 × 10⁻⁶/K. The mean coefficient is 7.0 at 100 K, 10.7 at 200 K, 12.2 at 400 K, 12.5 at 500 K, 12.7 at 700 K, 12.9 at 1000 K and 13.0 at 1300 K, and averages 12.6 from 300 to 1000 K. The modes and the stiffness are kept as at 0 K, so a real crystal's coefficient usually rises further when hot.", "At 300 K the coefficient is the mean Grüneisen parameter, 1.38, times the heat capacity, 1.80 J/(K cm³), over three times the bulk modulus, 69.9 GPa by Reuss's bound, all at the volume that zero-point motion gives at 0 K. The first two multiply to the thermal pressure coefficient, by which the pressure rises at fixed volume: 2.47 MPa/K. The full quasi-harmonic approximation, which lets the crystal soften as it swells, gives 12.4 × 10⁻⁶/K, which is no surer. Here the full approximation takes each frequency as a straight line in the strain. In our test on seven cubic crystals, a fifth to a third of its rise over the first-order value came from that simplification.", "The lowest third of the modes, at 90 cm⁻¹ on average and with 94% of their kinetic energy on La, have a Grüneisen parameter of 0.93, and add 2.7 × 10⁻⁶/K to the mean coefficient. For the middle third (198 cm⁻¹, 96% on Al) those are 1.53 and 4.3, and for the highest (243 cm⁻¹, 98% on Al) 1.75 and 4.7. In our test, a finer set of wavevectors typically moved such a parameter by under 0.1, but by up to 0.4, and a frequency by up to 6%. The electrons add 0.1 × 10⁻⁶/K to the mean coefficient. No mode at these wavevectors has a negative Grüneisen parameter.", "Zero-point motion changes the static crystal's volume by +0.53%, and warming to 300 K by a further +0.71%, which makes 22.09 Å³ per atom. That takes the bulk modulus from the static crystal's 71.0 GPa to 68.3. The heat capacity at 300 K is 23.8 J/(K·mol of atoms) at constant volume, and 24.1 at constant pressure. Of each, 0.4 is the electrons'.", "The calculated modes' frequencies follow, in cm⁻¹ at the volume of 0 K, with each one's Grüneisen parameter under an even pressure in brackets. At L, which stands for 50.0% of the zone: 2 × 84 (1.44), 2 × 87 (0.21), 97 (1.06), 105 (1.24), 2 × 164 (1.47), 198 (1.27), 2 × 214 (1.65), 2 × 215 (1.61), 218 (1.73), 2 × 242 (1.84), 244 (1.66), 308 (1.86). At X, which stands for 50.0% of the zone: 2 × 87 (1.78), 2 × 88 (0.06), 2 × 95 (0.93), 2 × 171 (1.40), 2 × 216 (1.52), 2 × 217 (1.82), 2 × 218 (1.74), 2 × 226 (1.56), 2 × 278 (1.86)."], "on_the_method": {"caveats": ["The wavevectors were chosen by the learned potentials PET-MAD and PET-OMat, which give 25.1 and 13.1 × 10⁻⁶/K for the mean coefficient, on structures that the potentials relaxed and DFT didn't. In our tests such a set typically missed a denser one's mean coefficient by 1%, and one time in ten by 4%.", "For the middle third (198 cm⁻¹, 96% on Al) those are 1.53 and 4.3, and for the highest (243 cm⁻¹, 98% on Al) 1.75 and 4.7. In our test, a finer set of wavevectors typically moved such a parameter by under 0.1, but by up to 0.4, and a frequency by up to 6%."]}}, "run_times": {"this_calculation": ["PBEsol single point, 18 runs: from 3 s (6 atoms, 4×4×4 k-mesh) to 27 s (12 atoms, 108 k-points) on 4 vCPUs (Intel Xeon), summing to 5.0 min.", "PBEsol relaxation (6 atoms, 7×7×7 k-mesh, 4 steps): 5 s on 4 vCPUs (Intel Xeon).", "The learned potential PET-MAD, relaxation, and quasi-harmonic phonons in supercells (6-atom unit cell): 49 s on 4 vCPUs (AMD EPYC).", "The learned potential PET-OMat, relaxation, and quasi-harmonic phonons in supercells (6-atom unit cell): 36 s on 4 vCPUs (AMD EPYC).", "Together these used 26 vCPU-minutes."]}}